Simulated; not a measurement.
{"formula": "Li4Ba3Bi4", "space_group": "Immm", "property": "electric field gradients and quadrupole couplings", "method": {"name": "r²SCAN+rVV10", "program": "dft", "known_error": "In our tests on 74 crystals, 83 quadrupole couplings of various elements lay typically 10% from the measured ones, and within 25% four times in five, though small ones can be far off."}, "notes": ["The gradients are for atoms at rest. Vzz is the tensor's principal value of largest size. A coupling is the size of eQVzz/h, for the isotope's tabulated quadrupole moment Q (Stone, IAEA, INDC(NDS)-0833, 2021, and for Bi arXiv:2503.19488). A site's number counts its element's sites in the structure's order. The gradients are calculated with harder PAW data than usual, which can change the gradients at elements other than Bi by about a tenth.", "Spin–orbit coupling is left out, which can move the gradients at and beside Bi. In our tests it moved some heavy elements' by next to nothing, and Bi's in Bi₂Se₃ by over half."], "caution": "Some of these results are doubtful; see the notes after them.", "values": {"sites": {"Li": {"Vzz_1e21_V_per_m2": 0.02}, "Ba1": {"Vzz_1e21_V_per_m2": 6.74, "asymmetry": 0.48, "isotope": "137Ba", "quadrupole_coupling_size_MHz": 38.5, "highest_NQR_line_MHz": 20.0}, "Ba2": {"Vzz_1e21_V_per_m2": 5.42, "asymmetry": 0.46, "isotope": "137Ba", "quadrupole_coupling_size_MHz": 30.9, "highest_NQR_line_MHz": 16.0}, "Bi1": {"Vzz_1e21_V_per_m2": 97.9, "asymmetry": 0.21, "Vzz_axis": "along b (towards a neighbouring Bi)", "isotope": "209Bi", "quadrupole_coupling_size_MHz": 999, "highest_NQR_line_MHz": 166}, "Bi2": {"Vzz_1e21_V_per_m2": -19.3, "asymmetry": 0.98, "isotope": "209Bi", "quadrupole_coupling_size_MHz": 197, "highest_NQR_line_MHz": 30.1}}}, "structure": {"cell": {"a": 5.087, "b": 7.79, "c": 16.713}, "sites": [["Li", "8l", 0, 0.3075, 0.3248], ["Ba", "2a", 0, 0, 0], ["Ba", "4j", 0.5, 0, 0.3688], ["Bi", "4h", 0, 0.1929, 0.5], ["Bi", "4i", 0, 0, 0.2137]], "relaxed_in": "r²SCAN+rVV10", "starting_structure": "a calculated one from the Materials Project"}, "ground_state": {"method": "r²SCAN+rVV10", "program": "dft", "energy_above_hull_meV_per_atom": 0, "magnetic_order": "none"}, "notes_on_the_results": {"notes": ["At Bi2, a coarser mesh of k-points changes the gradient by 5%.", "By Löwdin's projections, Bi1's p orbital along the axis of Vzz holds 0.93 electrons, and the two across it 1.42 each on average; Bi2's p orbital along the axis of Vzz holds 1.45 electrons, and the two across it 1.44 each on average. These counts move charge from anions to cations, so they compare only between sites with like neighbours, and to about 0.03 electron. In our tests such counts followed large changes of a gradient, but not always those of about 10%.", "At Li, Ba1 and Ba2, a coarser mesh of k-points may change the gradient by up to a quarter, or by 0.04 × 10²¹ V/m² where it is small.", "At Li the asymmetry comes out as 0.78, and 7Li's coupling and highest NQR line as 0.023 and 0.012 MHz. Only Vzz is given as a value, and it shows only that the gradient is near zero, since in a metal so small a one may be mostly the k-mesh's noise.", "Where the asymmetry is near 1, Vzz's sign and axis say little."]}, "run_times": {"this_property": ["r²SCAN+rVV10 single point with electric field gradients, 2 runs (11 atoms, 800 eV cutoff): 33 s (320 k-points) and 61 s (648 k-points) on 16 vCPUs (AMD EPYC).", "r²SCAN+rVV10 single point (11 atoms, 320 k-points): 13 s on 16 vCPUs (AMD EPYC).", "Together these used 29 vCPU-minutes."]}}